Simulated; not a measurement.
{"formula": "Sr2ZrIrO6", "space_group": "I4/m", "property": "plasma frequency and Fermi velocity", "method": {"name": "r²SCAN", "program": "The DFT code and BoltzTraP2 26.3.1", "known_error": "In our tests on 28 metals, its plasma frequencies missed the measured ones by 13% in the median and were mostly too high, most of all in the magnets Fe and FeSn, at 1.7 and 2.6 times the measured."}, "notes": ["BoltzTraP2 interpolated the bands from 554 irreducible k-points. The sums over the Fermi surface are at 300 K, without spin–orbit coupling. The plasma frequency is Drude's, unscreened. All electrons are taken to have one mean free path λ, which isn't calculated. Correlations that make electrons heavier are left out.", "These are the figures of the magnetic order that is given, and can change much with that order.", "The remaining notes are on the crystal's structure and ground state.", "Without a U, r²SCAN can turn an insulating oxide or halide with moments into a metal.", "The magnetic orders were compared without spin–orbit coupling, which is strong on Ir, and can change which is lowest.", "r²SCAN can give a metal moments that are too large, or that the real one lacks, and can choose the wrong order."], "caution": "The crystal's structure or ground state is in some doubt; see the notes after the results.", "values": {"plasma_frequency_eV": 1.97, "rms_fermi_velocity_1e5_m_per_s": 2.41, "resistivity_times_mean_free_path_1e-16_ohm_m2": 32.3, "lowest_plasma_frequency_eV": 1.9, "highest_plasma_frequency_eV": 2.0, "resistivity_times_mean_free_path_along_best_axis_1e-16_ohm_m2": 31.4, "resistivity_times_mean_free_path_along_worst_axis_1e-16_ohm_m2": 34.3, "spin_polarisation_of_current_percent": -100}, "structure": {"cell": {"a": 5.663, "c": 8.141}, "sites": [["Sr", "4d", 0, 0.5, 0.25], ["Zr", "2a", 0, 0, 0], ["Ir", "2b", 0, 0, 0.5], ["O", "4e", 0, 0, 0.2538], ["O", "8h", 0.2142, 0.2959, 0]], "relaxed_in": "r²SCAN", "starting_structure": "a calculated one, made by putting other elements into a structure from the Materials Project or the Crystallography Open Database and relaxing it with the learned potential PET-OMat"}, "ground_state": {"method": "r²SCAN", "program": "dft", "energy_above_hull_meV_per_atom": 0, "magnetic_order": "ferromagnetic"}, "notes_on_the_results": {"notes": ["The plasma frequency is 2.00 eV in the ab plane and 1.90 along c, with a root mean square of 1.97.", "The resistivity times λ is 31.4 × 10⁻¹⁶ Ω m² in the ab plane and 34.3 along c, with a harmonic mean of 32.3.", "The mean plasma frequency is 0.01 eV for the majority spin and 1.97 eV for the minority spin, which add in squares. In these sums the two spins have 0.00 and 0.33 states per eV and atom. With one relaxation time, the current's spin polarisation is 100%, in favour of the minority spin.", "The remaining notes are on the crystal's structure and ground state.", "The Ir ions lie on a symmetry axis and, by a rough count from the net moment, may have their d level partly filled. Uniform strains that split it led to no clearly lower state, but no run started from a Jahn–Teller distortion that alternates from ion to ion. So r²SCAN could have missed a gap that needs such a distortion, or an order of the orbitals or charges.", "Spin–orbit coupling takes the ground state's largest spin moment from 0.46 to 0.15 μB."]}, "run_times": {"this_property": ["r²SCAN single point with band energies, 5 runs (10 atoms, 1,024 k-points, spin-polarised): from 18 s (bands at 78 k-points) to 29 s (bands at 554 k-points) on 16 vCPUs (AMD EPYC), summing to 1.9 min.", "BoltzTraP2, band interpolation and Boltzmann transport, 3 runs (10 atoms, 5 bands): from 5 s (78 irreducible k-points) to 6 s (554 irreducible k-points) on 4 vCPUs (AMD EPYC), summing to 17 s.", "Together these used 31 vCPU-minutes."]}}